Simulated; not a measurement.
{"subject": "a clean grain boundary", "material": "Rh (fcc)", "boundary": "Σ49 (853)[-111] symmetric tilt boundary", "method": "Plane-wave PAW DFT in our DFT code, at 0 K, without vibrations or spin–orbit coupling. The cell is a periodic bicrystal of 124 atoms, with two equivalent boundaries about 12 Å apart. r²SCAN relaxed its atoms (to 0.01 eV/Å, from a shaken start in place of the program's test for saddles) and its third vector, with the other two held at r²SCAN's bulk lattice. The boundary's energy is the bicrystal's excess over the perfect crystal, on the same k-points in the plane. The work of separation is the energy to part one boundary into two faces in the same repeat, so it has no plastic work and no larger reconstruction. The faces are as the cut leaves them, and may keep part of the boundary. r²SCAN relaxed the faces on a coarser mesh, and their energy is on the bicrystal's. The values in PBEsol and RPBE are single points on r²SCAN's structures, scaled evenly to each method's own bulk volume. The bicrystal's mesh has 48 k-points, a Gaussian smearing of 0.15 eV is extrapolated to none, and the smooth cutoff's middle is 450 eV in r²SCAN, 450 eV in PBEsol and 450 eV in RPBE. The search for lower electronic states was on for these energies.", "search": "Potentials only proposed the structures. 938 trials, many with annealing, varied the grains' slide and the boundary's number of atoms, in repeats of up to 2 coincidence cells. Most ran on the learned potential NEP89, and the learned potential PET-MAD ranked the best. The first two searches, which were independent, ended on the same energy. r²SCAN relaxed 5 candidates, and this is the lowest that ended soundly, or the simplest within 0.003 J/m² plus 0.7% of it. The cut is the weakest that the potential found among 123 flat and wavy ones, with the two weakest compared in r²SCAN.", "lab_check": "This sort missed its lab check, of clean boundaries in metals. The median of three of our higher-energy boundaries stood for a polycrystal. The energies were measured hot, and ours are at 0 K. Works of separation are unchecked.", "our_tests": "These are of samples from all our crystals. Of 62 boundaries searched again, about three times as long and from other seeds, 4 fell by 3 to 5% in energy and no other by over 1%. In 30, grains 1.7 times as thick changed the energy by 1.3% on average (at most 6.5%), and the excess volume by 0.03 Å (10% of its mean). Relaxing 13 again, with no symmetry and the program's own tolerances and test for saddles, left 12 within 0.5%, while one grain of the other transformed. On six, VASP's r²SCAN was within 3% of our DFT code's in the work of separation, and in the energy within 4%, or 0.003 J/m² for a twin of 0.02.", "geometry": {"relation": "The upper grain is the lower one turned by 180° about the boundary's normal.", "disorientation_deg": 43.6, "lower_grain's_directions": {"x": "[-111]", "y": "[2 -11 13]"}, "r²SCAN_lattice_constants_A": [3.801, 3.801, 3.801], "in_series": ["symmetric tilt about [-111], at 43.6° (the tilt angle, which is 0° on (110))"]}, "boundary_energy_J_m2": {"r²SCAN": 1.425, "PBEsol": 1.601, "RPBE": 1.299}, "work_of_separation_J_m2": {"r²SCAN": 3.92, "PBEsol": 4.22, "RPBE": 3.05}, "agreement": "The methods agree on the sign of the boundary's energy, and span 21% of r²SCAN's value. The methods agree on the sign of the work of separation, and span 30% of r²SCAN's value.", "r²SCAN_form": {"about": "A bond joins atoms within 3.24 Å. An atom is disturbed if its nearest shells, of twelve or more atoms, lie, as a root mean square, over a tenth of the shortest bond from their places in either grain. A hole's radius is the distance from its middle to the nearest nucleus. Counts are for one boundary.", "excess_volume_A3_per_A2": 0.27, "repeat_in_coincidence_cells": 1, "repeat's_area_A2": 71.5, "the_boundary's_plane_is": "a glide plane", "disturbed_atoms_per_nm2": 36.4, "net_bonds_missing_per_nm2": 25.2, "bonds_cut_in_separation_per_nm2": 33.6, "shortest_distances_A": {"bicrystal": {"Rh–Rh": 2.47}, "bulk": {"Rh–Rh": 2.69}}, "roomiest_hole's_radius_A": {"bicrystal": 2.21, "bulk": 1.9}}, "r²SCAN_sites": {"about": "The 12 most disturbed of the boundary's unlike sites, and then the bulk's.", "columns": ["element", "height_over_the_boundary_A", "in_each_repeat", "bonds", "shortest_bond_A", "mean_bond_A", "voronoi_volume_A3", "bader_charge_e"], "rows": [["Rh", 0.49, 2, 9, 2.47, 2.56, 13.5, -0.02], ["Rh", 0.52, 2, 9, 2.49, 2.59, 14.1, -0.01], ["Rh", 0.55, 2, 10, 2.55, 2.67, 15.0, 0.01], ["Rh", 0.9, 2, 10, 2.49, 2.7, 15.3, 0.01], ["Rh", 0.8, 2, 11, 2.47, 2.72, 14.8, 0.03], ["Rh", 1.33, 2, 11, 2.52, 2.66, 13.8, -0.02], ["Rh", 1.38, 2, 11, 2.57, 2.69, 14.5, -0.03], ["Rh", 1.43, 2, 11, 2.62, 2.72, 15.0, -0.01], ["Rh", 2.07, 2, 11, 2.66, 2.72, 15.1, 0.0], ["Rh", 1.92, 2, 11, 2.62, 2.7, 14.6, 0.0], ["Rh", 1.84, 2, 12, 2.57, 2.72, 14.2, 0.0], ["Rh", 2.39, 2, 11, 2.56, 2.66, 14.1, 0.0], ["Rh", "bulk", null, 12, 2.69, 2.69, 13.7, 0.0]]}, "r²SCAN_other_forms": [{"repeat_in_coincidence_cells": 1, "boundary_energy_J_m2": 1.492, "excess_volume_A3_per_A2": 0.29}, {"repeat_in_coincidence_cells": 2, "boundary_energy_J_m2": 1.494, "excess_volume_A3_per_A2": 0.28}], "r²SCAN_structure": {"about": "The relaxed bicrystal, in Cartesian Å. One boundary lies at z = 12.17, and the other at about 0.", "cell": [[6.583, 0.0, 0.0], [2.194, 10.861, 0.0], [0.0, 0.0, 24.336]], "atoms": ["Rh 5.95 5.25 0.49", "Rh 3.78 9.39 0.52", "Rh 5.99 2.64 0.55", "Rh 3.98 6.89 0.80", "Rh 6.16 0.11 0.90", "Rh 3.87 3.99 1.33", "Rh 1.66 8.10 1.38", "Rh 3.78 1.31 1.43", "Rh 1.60 5.48 1.84", "Rh 6.02 9.60 1.92", "Rh 1.61 2.80 2.07", "Rh 6.05 6.95 2.39", "Rh 1.66 0.18 2.52", "Rh 6.04 4.23 2.80", "Rh 3.84 8.38 2.94", "Rh 6.01 1.59 3.07", "Rh 3.84 5.71 3.32", "Rh 8.22 9.83 3.45", "Rh 3.82 3.02 3.72", "Rh 1.66 7.17 3.89", "Rh 3.84 0.39 4.04", "Rh 1.65 4.47 4.27", "Rh 6.05 8.61 4.45", "Rh 1.63 1.81 4.63", "Rh 6.04 5.93 4.86", "Rh 3.85 10.03 5.03", "Rh 6.03 3.24 5.25", "Rh 3.85 7.37 5.42", "Rh 6.03 0.60 5.59", "Rh 3.84 4.71 5.81", "Rh 8.24 8.83 5.99", "Rh 3.83 2.03 6.18", "Rh 1.65 6.15 6.36", "Rh 6.04 10.26 6.58", "Rh 1.63 3.49 6.75", "Rh 6.04 7.62 6.92", "Rh 1.64 0.83 7.13", "Rh 6.03 4.94 7.31", "Rh 3.85 9.05 7.53", "Rh 6.02 2.25 7.72", "Rh 3.83 6.39 7.90", "Rh 8.23 10.47 8.13", "Rh 3.83 3.69 8.28", "Rh 1.67 7.84 8.45", "Rh 3.85 1.03 8.72", "Rh 1.65 5.15 8.85", "Rh 6.06 9.27 9.10", "Rh 1.65 2.48 9.23", "Rh 6.03 6.64 9.37", "Rh 3.83 10.68 9.65", "Rh 6.02 3.91 9.78", "Rh 3.87 8.06 10.10", "Rh 6.05 1.26 10.25", "Rh 3.89 5.38 10.33", "Rh 8.29 9.55 10.74", "Rh 3.83 2.76 10.79", "Rh 1.61 6.87 10.84", "Rh 5.90 10.75 11.27", "Rh 1.51 3.97 11.36", "Rh 6.08 8.22 11.61", "Rh 1.70 1.48 11.65", "Rh 6.12 5.62 11.68", "Rh 2.83 5.62 12.65", "Rh 5.00 1.48 12.69", "Rh 2.79 8.22 12.72", "Rh 4.80 3.97 12.97", "Rh 2.61 10.75 13.07", "Rh 4.90 6.87 13.49", "Rh 7.12 2.76 13.55", "Rh 5.00 9.55 13.59", "Rh 7.18 5.38 14.01", "Rh 2.76 1.26 14.09", "Rh 7.16 8.06 14.24", "Rh 2.73 3.91 14.56", "Rh 7.12 10.68 14.69", "Rh 2.74 6.64 14.96", "Rh 4.94 2.48 15.10", "Rh 2.77 9.27 15.24", "Rh 4.94 5.15 15.49", "Rh 0.56 1.03 15.62", "Rh 4.96 7.84 15.88", "Rh 7.12 3.69 16.06", "Rh 4.94 10.47 16.21", "Rh 7.13 6.39 16.44", "Rh 2.73 2.25 16.62", "Rh 7.14 9.05 16.80", "Rh 2.74 4.94 17.03", "Rh 4.93 0.83 17.20", "Rh 2.75 7.62 17.42", "Rh 4.92 3.49 17.59", "Rh 2.75 10.26 17.75", "Rh 4.94 6.15 17.98", "Rh 0.54 2.03 18.15", "Rh 4.95 8.83 18.35", "Rh 7.13 4.71 18.53", "Rh 2.74 0.60 18.75", "Rh 7.14 7.37 18.91", "Rh 2.74 3.24 19.09", "Rh 7.14 10.03 19.30", "Rh 2.75 5.93 19.47", "Rh 4.92 1.81 19.70", "Rh 2.75 8.61 19.89", "Rh 4.94 4.47 20.07", "Rh 0.55 0.39 20.29", "Rh 4.95 7.17 20.44", "Rh 7.11 3.02 20.62", "Rh 4.93 9.83 20.89", "Rh 7.13 5.71 21.01", "Rh 2.72 1.59 21.27", "Rh 7.13 8.38 21.40", "Rh 2.75 4.23 21.54", "Rh 4.95 0.18 21.82", "Rh 2.76 6.95 21.94", "Rh 4.91 2.80 22.27", "Rh 2.73 9.60 22.41", "Rh 4.89 5.48 22.49", "Rh 0.49 1.31 22.91", "Rh 4.95 8.10 22.96", "Rh 7.16 3.99 23.01", "Rh 2.87 0.11 23.44", "Rh 7.27 6.89 23.53", "Rh 2.69 2.64 23.78", "Rh 7.07 9.39 23.81", "Rh 2.66 5.25 23.85"]}, "notes_on_the_results": {"doubts": ["In r²SCAN the cleaved cell is spin-polarised."]}, "run_times": ["search for the boundary's low forms, on the learned potential NEP89 (in LAMMPS) and the learned potential PET-MAD, 2 runs: 592 to 636 s each on 16 vCPUs (AMD EPYC, Intel Xeon).", "r²SCAN relaxation of the bulk, in our DFT code (1 atoms): 15 s on 16 vCPUs (AMD EPYC).", "r²SCAN relaxation of one form of the boundary, with single points of it and of the perfect crystal, in our DFT code, 3 runs (122 to 124 atoms): 526 to 904 s each on 16 vCPUs (AMD EPYC, Intel Xeon).", "r²SCAN relaxation of one form of the boundary, with single points of it and of the perfect crystal, in our DFT code, 2 runs (248 to 252 atoms): 1,057 to 1,179 s each on 32 vCPUs (AMD EPYC).", "r²SCAN single points of the bicrystal and the perfect crystal, in our DFT code, 3 runs (122 to 252 atoms): 1,181 to 3,081 s each on 32 vCPUs (AMD EPYC, Intel Xeon).", "search for the weakest cut, on the learned potential PET-MAD (124 atoms): 104 s on 16 vCPUs (Intel Xeon).", "r²SCAN relaxation and single point of the cleaved cell, in our DFT code, 2 runs (124 atoms): 7,375 to 7,805 s each on 32 vCPUs (AMD EPYC, Intel Xeon).", "PBEsol relaxation of the bulk, in our DFT code (1 atoms): 12 s on 16 vCPUs (AMD EPYC).", "PBEsol single points of the bicrystal and the perfect crystal, in our DFT code, in which at least one calculation stopped for want of memory: 1,076 s on 16 vCPUs (AMD EPYC).", "PBEsol single points of the bicrystal and the perfect crystal, in our DFT code (124 atoms): 655 s on 32 vCPUs (AMD EPYC).", "PBEsol single point of the cleaved cell, in our DFT code (124 atoms): 527 s on 32 vCPUs (AMD EPYC).", "RPBE relaxation of the bulk, in our DFT code (1 atoms): 13 s on 16 vCPUs (AMD EPYC).", "RPBE single points of the bicrystal and the perfect crystal, in our DFT code, in which at least one calculation stopped for want of memory: 903 s on 16 vCPUs (AMD EPYC).", "RPBE single points of the bicrystal and the perfect crystal, in our DFT code (124 atoms): 949 s on 32 vCPUs (Intel Xeon).", "RPBE single point of the cleaved cell, in our DFT code (124 atoms): 844 s on 32 vCPUs (Intel Xeon)."]}